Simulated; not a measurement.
{"formula": "YSb", "space_group": "Fm-3m", "property": "the elastic constants, and the bulk, shear and Young's moduli", "method": {"name": "small strains, starting from the crystal as relaxed in LAK", "program": "VASP 6.6.1", "run_in": "LAK", "as_run": ["VASP strained the relaxed crystal, in LAK."], "in_general": "The cell is strained slightly along each independent direction, its atoms are relaxed, and the elastic constants are read from the stresses, in the ground state's own method and magnetic order. The moduli are Hill's means for a dense polycrystal at 0 K. They say how a perfect crystal gives at first, and nothing of when it yields or breaks. Our DFT code, VASP or ABINIT gives the forces and stresses, and our own scripts fit the constants to them. Outside our DFT code they also relax the atoms, and they correct VASP's stress for its cutoff."}, "notes": ["VASP strained the relaxed crystal, in LAK."], "values": {"bulk_modulus_in_GPa": 58, "shear_modulus_in_GPa": 37, "Young's_modulus_in_GPa": 92}, "structure": {"cell": {"a": 6.304}, "sites": [["Y", "4a", 0, 0, 0], ["Sb", "4b", 0.5, 0.5, 0.5]], "relaxed_in": "LAK", "starting_structure": "a measured one from the Crystallography Open Database"}, "notes_on_the_results": {"notes": ["Elastic constants in GPa (atoms relaxed under strains of about 2%): C₁₁ = 138, C₁₂ = 18.1, C₄₄ = 26.5.", "A polycrystal, by Hill's mean: bulk modulus 58.2 GPa, shear modulus 37.0 GPa, Young's modulus 91.6 GPa, Poisson's ratio 0.24."]}, "run_times": {"this_calculation": ["The learned potential PET-OMat, finite-difference Hessian to precondition DFT's relaxation, 2 runs (2 atoms): 1 s each on 4 vCPUs (AMD EPYC).", "VASP, LAK relaxation in a fixed cell for the elastic constants, 2 runs (2 atoms, 18×18×18 k-mesh, 1 step): 4.4 to 5.2 min each on 16 vCPUs (AMD EPYC).", "Together these used 2.5 vCPU-hours."]}}